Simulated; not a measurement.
{"formula": "BaV4O9", "space_group": "P2/c", "property": "lattice thermal conductivity", "of": {"temperature_K": 300}, "method": {"name": "the phonons' Boltzmann equation with three-phonon, four-phonon and isotope scattering but none by spins, and wave-like tunnelling between branches, on forces from r²SCAN+U", "program": "The DFT code, phono3py 4.13 and FourPhonon 1.3, with our own scripts for the force constants", "known_error": "In our test of r²SCAN near 300 K on 44 crystals that are bonded in three dimensions, it lay typically 13% above single crystals' measured values and 50% above polycrystals', and one in ten was off by a factor of 2. None of those was a metal or a magnet, or held hydrogen."}, "notes": ["The conductivity is a mean over directions, for the perfect lattice as it is at 0 K, whether or not that survives to this temperature.", "The force constants were fitted to the forces in 36 randomly displaced supercells, with Born charges found by perturbation theory with PBEsol+U, on the crystal as relaxed in that, with a U of 2.4 eV on V.", "The forces are those of the antiferromagnetic state that was calculated, at 0 K. Heat that the spins carry is left out, and so is their scattering of phonons. That scattering would lower the lattice's part, above all where the spins are disordered. In our test at 300 K, MnF₂, MnO and MnTe, and NiO and Fe₂O₃ with a U, came out at 0.7 to 1.4 times their measured conductivities, but Cr₂O₃ at 3.4 times.", "The strongest bonds set the cubic forces' share, which says little of a loosely held atom.", "The carriers' medians are weighted by the heat that each mode carries, and that of the free path needn't be the product of the other two. These medians follow whichever modes still carry the heat, so more scattering can raise them.", "The carriers' speed along a direction is only its part that way, and the figures that name no direction are of the mean.", "Branches are counted from the lowest at each wavevector.", "The phonons' mesh has 225 wavevectors, and a listed mode's share of the heat is that of all its equivalent wavevectors together. The modes nearest Γ also stand for the longer waves that the mesh misses, so their shares, and those of the lowest frequencies, depend on the mesh.", "Tunnelling between branches is in the conductivity, and is left out of the shares of the heat and of the medians.", "The grains' walls are taken to scatter every phonon. The values by axis within one grain have the bulk crystal's tunnelling.", "An element's sites are numbered in the order in which the structure lists them.", "The heat capacity and the diffusivity too are the vibrations' alone.", "Wavevectors q are in the reciprocal axes of the conventional cell.", "The remaining notes are on the crystal's structure and ground state.", "r²SCAN+U can choose the wrong magnetic order, or give one to a crystal that really has none.", "A U can give moments to a compound with one d electron that really has none, as it does the metal SrVO₃, and VO₂, whose ions really pair."], "caution": "The crystal's structure or ground state is in some doubt; see the notes after the results.", "values": {"conductivity_W_per_m_K": 3.6, "conductivity_by_axis_W_per_m_K": {"a": 2.3, "b": 4.5, "c": 4.4}, "principal_conductivities_W_per_m_K": [1.9, 4.4, 4.5], "isotopically_pure_conductivity_W_per_m_K": 3.6, "conductivity_in_100_nm_grains_W_per_m_K": 2.7, "conductivity_by_axis_within_one_100_nm_grain_W_per_m_K": {"a": 1.7, "b": 3.6, "c": 3.2}, "frequency_below_which_heat_is_carried_in_100_nm_grains_cm-1": {"50%": 83, "90%": 275}, "percent_of_heat_by_the_lowest_three_branches_in_100_nm_grains": 45, "lattice_thermal_diffusivity_mm2_per_s": 1.4, "isochoric_heat_capacity_MJ_per_m3_K": 2.56, "heat_carriers": {"median_free_path_nm": 20, "median_speed_km_per_s": 2.6, "median_lifetime_ps": 9.3, "percent_of_heat_capacity_that_carries_half_the_heat": 0.82}, "heat_carriers_along_the_best_direction": {"median_speed_km_per_s": 2.2, "median_lifetime_ps": 5.1, "percent_of_heat_capacity_that_carries_half_the_heat": 0.87}, "heat_carriers_along_the_worst_direction": {"median_speed_km_per_s": 1.7, "median_lifetime_ps": 15, "percent_of_heat_capacity_that_carries_half_the_heat": 0.21}, "frequency_below_which_heat_is_carried_cm-1": {"50%": 54, "90%": 215}, "percent_of_heat_by_frequency_cm-1": {"0 to 50": 45, "50 to 100": 23, "100 to 150": 17, "150 to 200": 4, "200 to 250": 2, "250 to 300": 3, "300 to 350": 1, "over 350": 5}, "percent_of_heat_by_branch": {"1": 21, "2": 20, "3": 17, "4": 1, "5": 1, "6": 1, "7 to 84": 40}, "modes_that_carry_the_most_heat": [{"branch": 3, "at": "q = (0, 0, 1/5)", "equivalent_wavevectors": 2, "frequency_cm-1": 46, "speed_km_per_s": 5.2, "lifetime_ps": 26, "percent_of_heat": 4.2}, {"branch": 3, "at": "q = (0, 1/9, 0)", "equivalent_wavevectors": 2, "frequency_cm-1": 49, "speed_km_per_s": 5.5, "lifetime_ps": 20, "percent_of_heat": 3.5}, {"branch": 2, "at": "q = (0, 0, 1/5)", "equivalent_wavevectors": 2, "frequency_cm-1": 28, "speed_km_per_s": 3.7, "lifetime_ps": 42, "percent_of_heat": 3.4}, {"branch": 2, "at": "q = (0, 1/9, 1/5)", "equivalent_wavevectors": 4, "frequency_cm-1": 40, "speed_km_per_s": 3.3, "lifetime_ps": 26, "percent_of_heat": 3.0}, {"branch": 3, "at": "q = (1/5, 0, 0)", "equivalent_wavevectors": 2, "frequency_cm-1": 39, "speed_km_per_s": 3.8, "lifetime_ps": 23, "percent_of_heat": 2.3}, {"branch": 2, "at": "q = (0, 1/9, 0)", "equivalent_wavevectors": 2, "frequency_cm-1": 30, "speed_km_per_s": 3.8, "lifetime_ps": 26, "percent_of_heat": 2.2}, {"branch": 3, "at": "q = (1/5, 0, −1/5)", "equivalent_wavevectors": 2, "frequency_cm-1": 54, "speed_km_per_s": 4.4, "lifetime_ps": 16, "percent_of_heat": 2.1}, {"branch": 1, "at": "q = (1/5, 1/9, 0)", "equivalent_wavevectors": 4, "frequency_cm-1": 35, "speed_km_per_s": 2.5, "lifetime_ps": 29, "percent_of_heat": 2.0}], "heat_capacity_weighted_anharmonic_linewidth_percent_of_frequency": 1.8, "cubic_forces_at_classical_thermal_displacements_percent_of_harmonic": 16, "four_phonon_percent_of_heat_carrying_phonons_scattering": 8, "tunnelling_percent_of_conductivity": 12}, "structure": {"cell": {"a": 7.77, "b": 4.975, "c": 9.344, "beta": 111.35}, "sites": [["Ba", "2e", 0, 0.1721, 0.25], ["V", "4g", 0.3082, 0.2621, 0.6537], ["V", "4g", 0.4315, 0.2489, 0.0495], ["O", "2f", 0.5, 0.4522, 0.25], ["O", "4g", 0.1091, 0.3614, 0.6531], ["O", "4g", 0.2375, 0.0854, 0.0571], ["O", "4g", 0.3321, 0.407, 0.4664], ["O", "4g", 0.418, 0.0805, 0.8545]], "relaxed_in": "r²SCAN+U (U = 1 eV on V)", "starting_structure": "a measured one from the Crystallography Open Database"}, "ground_state": {"method": "r²SCAN+U", "program": "dft", "energy_above_hull_meV_per_atom": 7, "magnetic_order": "antiferromagnetic"}, "notes_on_the_results": {"notes": ["The direction of the lowest principal value lies 3° from the normal to b and c.", "The conductivity would be 9% higher without four-phonon scattering, and unchanged in the relaxation-time approximation.", "Our own correction for the longest sound waves, which phono3py's mesh samples poorly, gives 14% of the conductivity.", "Tunnelling isn't calculated again for the mean values without four-phonon scattering, with one isotope of each element and in grains, but is held at 0.42 W/(m K).", "By the fitted force constants, the lowest optical mode at Γ is 62 cm⁻¹, with 92% of its kinetic energy on Ba; and the lowest mode of the waves that double the cell, at q = (1/2, 0, 1/2), is 41 cm⁻¹, with 45% of its kinetic energy on Ba, 29% on V (16% on V2 and 13% on V1) and 26% on O.", "A separate calculation of its harmonic spectrum, by frozen waves, found no imaginary mode at its own wavevectors.", "The remaining notes are on the crystal's structure and ground state.", "Learned potentials relaxed some other structures of this formula and put them higher, and DFT didn't calculate them, so one may still be lower."]}, "run_times": {"this_property": ["Drawing of randomly displaced supercells: 5 s on 4 vCPUs (Intel Xeon).", "r²SCAN+U single point, 38 runs (spin-polarised): from 1.9 min (168 atoms, 4 k-points) to 13 min (168 atoms, 18 k-points) on 16 vCPUs (AMD EPYC), summing to 3.3 h.", "r²SCAN+U single point, 2 runs (280 atoms, 2×2×2 k-mesh, spin-polarised): 7.7 to 8.6 min each on 32 vCPUs (AMD EPYC).", "PBEsol+U single point, 3 runs (56 atoms, spin-polarised): from 13 s (20 k-points) to 47 s (72 k-points) on 16 vCPUs (AMD EPYC), summing to 74 s.", "PBEsol+U search for the lowest filling of the orbitals (56 atoms, 6 k-points, spin-polarised, light settings): 90 s on 16 vCPUs (AMD EPYC).", "PBEsol+U relaxation (56 atoms, 20 k-points, spin-polarised, 7 steps): 41 s on 16 vCPUs (AMD EPYC).", "PBEsol+U single point with band energies, 2 runs (56 atoms, 72 k-points, spin-polarised): 61 s (bands at 23 k-points) and 1.7 min (bands at 68 k-points) on 16 vCPUs (AMD EPYC).", "PBEsol+U DFPT permittivity and Born charges with their ground state (56 atoms, 40 k-points, 48-point k-mesh for the field's response in a reduced basis, spin-polarised): 24 min on 32 vCPUs (AMD EPYC).", "phono3py and FourPhonon, phonon Boltzmann transport with three-phonon scattering and randomly sampled four-phonon processes, after a fit of force constants to given forces (28 atoms, 225 three-phonon q-points): 14 min on 16 vCPUs (Intel Xeon).", "Together these used 80 vCPU-hours."]}}